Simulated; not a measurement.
{"reaction": "Ru(EtCp)Et(CO)2 + NH3 → Ru(EtCp)(NH2)(CO)2 + C2H6", "what": "Exchange of Et in dicarbonyl(ethyl)(ethylcyclopentadienyl)ruthenium with NH3, in the gas", "ligands": {"EtCp": "ethylcyclopentadienyl", "Et": "ethyl", "CO": "carbonyl", "NH2": "amido"}, "about": "Each species is calculated as one uncharged molecule in vacuum, in its lowest form found, whatever its form in a real solid, liquid or vapour. Molecules are chosen to fill series, and some have never been made.", "series": ["Exchange of Et in Ru(EtCp)Et(CO)2 with a co-reactant, in the gas"], "method": {"program": "The DFT code, in Gaussian basis sets, with all electrons and scalar relativity (X2C).", "structures": "Shapes, conformers and spins were searched with the learned potential OrbMol-v2. The lowest few of each spin were then relaxed in PBE0-D3(BJ), which also gave the harmonic vibrations. That used x2c-TZVPPall on C and H, and the energies' basis on other atoms.", "energies": "Single points on those structures, each with a search for lower electronic states, in x2c-TZVPPall (quadruple zeta from K on) with added diffuse functions, and with no counterpoise correction. Open shells are unrestricted, and so is a singlet where that lowers it. Each species has the spin that is lowest in ωB97M-V, which is the main method. ωB97M(2) is a double hybrid. Its second-order term can fail badly for a partly filled d shell, above all in the first row.", "CCSD(T)": "On restricted Hartree–Fock orbitals, in x2c-TZVPPall, plus MP2's change on going to x2c-QZVPPall with added diffuse functions. Hf to Hg instead have cc-pwCVTZ-PP and cc-pwCVQZ-PP, with core potentials. The valence is correlated, with any shells just under it, and the rest is frozen. It isn't extrapolated to a complete basis.", "thermal_terms": "An ideal gas at 1 bar, of rigid rotors with PBE0-D3(BJ)'s unscaled harmonic vibrations. The entropy of modes under about 100 cm⁻¹ is damped by Grimme's formula. Only one conformer counts, so entropies and free energies of floppy molecules are rough. All the methods share these terms, and the spin–orbit shift.", "charges_and_bond_orders": "Intrinsic charges and spin populations come from the DFT code's own form of intrinsic atomic orbitals, and bond orders are Wiberg–Mayer indices in similar orbitals.", "spin_orbit_coupling": "Its shift is that of self-consistent two-component PBE0, in a triple-zeta basis with spin–orbit core potentials on heavy atoms. A light degenerate radical has its first-order lowering instead, and a free F, Cl or Br atom has its hydride's shift plus that lowering (an atom's from the DFT code's built-in PBE atom)."}, "check_against_measurements": "This reaction counts as unchecked, as the check had too few cases like it. On 30 measured exchange enthalpies (nearly all the mean, per ligand, of replacing all of a centre's halides, methyls or hydrides with HF or water), ωB97M-V is off by a mean of 5 kJ/mol (11%), and passes the marks that were set beforehand.", "check_of_the_search": "Of 139 random reactions that were searched again, with 2.5 times the effort and other random starts, 0 of 263 species and 2 of 32 saddles came out over 4 kJ/mol lower. The largest fall in a barrier was 41 kJ/mol (13%). The reaction enthalpies moved by a mean of 0.1 kJ/mol (0.04%). That leaves out 1 whose repeat hadn't ended.", "products_less_reactants": {"enthalpy_at_298_K_kJ_per_mol": {"ωB97M-V": 17.3, "PBE0-D3(BJ)": 15.4, "r²SCAN-D4": 8.0, "ωB97M(2)": 16.8, "CCSD(T)": 18.9}, "agreement": "The 5 values agree on its sign. They span 11 kJ/mol, or 63% of ωB97M-V's.", "its_parts_kJ_per_mol": {"ωB97M-V electronic energy": 18.1, "spin–orbit shift": 0.0, "PBE0-D3(BJ) zero-point energy": 1.2, "heating to 298 K": -2.0}, "PBE0-D3(BJ)_entropy_at_298_K_J_per_mol_K": 12, "ωB97M-V_Gibbs_energy_at_1_bar_kJ_per_mol": {"298 K": 14, "500 K": 10, "700 K": 7}, "D3(BJ)_dispersion's_part_of_PBE0's_value_kJ_per_mol": 9.6}, "barrier": {"path": "One step, in the reactant's spin, in which one molecule of the co-reactant binds to the centre, and passes a hydrogen to the leaving ligand's donor atom. No other mechanism was searched, and one may be faster. Any complex of the two reactants isn't calculated here. Where a Lewis acid meets a base such as NH3 or H2O, the barrier from their complex can be higher by 100 kJ/mol or more.", "search": "It's the lowest found in 32 tries with the learned potential OrbMol-v2, refined in PBE0-D3(BJ). Only the potential's own saddle, which lies close by, was followed downhill to both sides.", "check_against_measurements": "This kind of step is unchecked, as the check had no such case. A check on 9 measured activation energies (of β-hydride elimination from alkyls of B, Al and Ga, and of the decay of SiH4, Si2H6 and GeH4) missed its marks, as only 5 gave a saddle in PBE0. With ωB97M-V added for such saddles, 9 of the same cases give one, and ωB97M-V is off by a mean of 10 kJ/mol (6.3%), and most on Si2H6, whose saddle lies under its products. Its changes between like molecules are 83% off, and too few are clear for a verdict.", "from_the_separate_reactants_to_the_saddle_without_tunnelling": {"enthalpy_at_298_K_kJ_per_mol": {"ωB97M-V": 249.3, "PBE0-D3(BJ)": 222.7, "r²SCAN-D4": 204.8, "ωB97M(2)": 250.4, "CCSD(T)": 247.1}, "agreement": "The 5 values agree on its sign. They span 46 kJ/mol, or 18% of ωB97M-V's.", "its_parts_kJ_per_mol": {"ωB97M-V electronic energy": 262.5, "spin–orbit shift": -0.2, "PBE0-D3(BJ) zero-point energy": -10.5, "heating to 298 K": -2.5}, "PBE0-D3(BJ)_entropy_at_298_K_J_per_mol_K": -140, "ωB97M-V_Gibbs_energy_at_1_bar_kJ_per_mol": {"298 K": 291, "500 K": 321, "700 K": 349}, "D3(BJ)_dispersion's_part_of_PBE0's_value_kJ_per_mol": -9.7}, "saddle_in_PBE0-D3(BJ)": {"imaginary_wavenumber_cm⁻¹": 1174, "breaking": [{"bond": "N–H", "length_Å": 1.43, "order": 0.33}, {"bond": "Ru–C", "length_Å": 2.395, "order": 0.28}], "forming": [{"bond": "C–H", "length_Å": 1.3, "order": 0.5}, {"bond": "Ru–N", "length_Å": 2.111, "order": 0.45}], "moving_hydrogen's_intrinsic_charge_e": 0.23, "centre's_intrinsic_charge_e": 0.72, "atoms_Å": "Ru 0.000 0.000 0.000; C 1.779 0.902 2.739; C 0.640 0.152 2.919; C 0.477 -1.064 3.762; C 1.710 -1.461 4.552; C -0.403 0.695 2.068; C 0.156 1.871 1.440; C 1.496 1.933 1.796; H 2.746 0.710 3.180; H 0.169 -1.892 3.114; H -0.367 -0.906 4.443; H 2.548 -1.685 3.889; H 2.023 -0.660 5.225; H 1.516 -2.348 5.155; H -1.450 0.591 2.319; H -0.394 2.650 0.932; H 2.208 2.660 1.429; C 0.901 -1.516 -2.949; C 0.901 -0.188 -2.211; H 1.718 -2.157 -2.611; H -0.031 -2.061 -2.786; H 1.017 -1.377 -4.027; H 0.030 0.410 -2.479; H 1.763 0.430 -2.485; C -1.630 0.772 -0.527; O -2.630 1.216 -0.857; C -0.768 -1.649 -0.020; O -1.257 -2.682 0.051; N 1.928 -0.829 0.230; H 1.461 -0.470 -1.073; H 2.491 -0.312 0.893; H 1.971 -1.812 0.454"}}, "rates": {"method": "Transition-state theory for this one path, with no tunnelling or recrossing, for a free precursor molecule in 100 Pa of the co-reactant. It's capped where the step or its reverse would outrun the collisions of hard spheres 5 Å across. Where the two bind by over about 90 kJ/mol, most of the precursor can be held as their complex, and reacts more slowly than this. It's the forward rate alone, in the high-pressure limit, so a small molecule at a reactor's pressure can be far slower, and a surface far faster. The rates aren't checked against measurements, and an error of 10 kJ/mol changes one 8-fold at 300 °C. The methods share their entropies, whose error can be tenfold too, and isn't in the spread.", "200 °C": {"log10_of_the_rate_per_s": {"ωB97M-V": -25.0, "PBE0-D3(BJ)": -22.0, "r²SCAN-D4": -20.0, "ωB97M(2)": -25.1, "CCSD(T)": -24.7}, "spread_across_methods_in_powers_of_ten": 5.0, "in_ωB97M-V": {"set_by": "the saddle", "ΔH_kJ_per_mol": 251, "log10_of_the_prefactor_of_exp(−ΔH/RT)_per_s": 2.7}}, "300 °C": {"log10_of_the_rate_per_s": {"ωB97M-V": -20.1, "PBE0-D3(BJ)": -17.7, "r²SCAN-D4": -16.0, "ωB97M(2)": -20.2, "CCSD(T)": -19.9}, "spread_across_methods_in_powers_of_ten": 4.2, "in_ωB97M-V": {"set_by": "the saddle", "ΔH_kJ_per_mol": 252, "log10_of_the_prefactor_of_exp(−ΔH/RT)_per_s": 2.9}}, "400 °C": {"log10_of_the_rate_per_s": {"ωB97M-V": -16.7, "PBE0-D3(BJ)": -14.6, "r²SCAN-D4": -13.2, "ωB97M(2)": -16.8, "CCSD(T)": -16.5}, "spread_across_methods_in_powers_of_ten": 3.5, "in_ωB97M-V": {"set_by": "the saddle", "ΔH_kJ_per_mol": 253, "log10_of_the_prefactor_of_exp(−ΔH/RT)_per_s": 3.0}}}, "species": [{"species": "Ru(EtCp)Et(CO)2", "name": "dicarbonyl(ethyl)(ethylcyclopentadienyl)ruthenium", "formula": "C11H14O2Ru", "spin": "singlet", "spins_tried": ["singlet", "triplet", "quintet"], "starts_relaxed": {"by the learned potential": 50, "by DFT, until clearly higher": 9}, "in_PBE0-D3(BJ)": {"bonds_to_the_centre": [{"ligand": "EtCp", "count": 1, "binds": "by 5 of its 5 possible donor atoms", "distances_Å": {"Ru–C": [2.251, 2.261, 2.264, 2.275, 2.285]}, "sum_of_those_bonds'_orders": 1.09, "ligand's_intrinsic_charge_e": -0.28}, {"ligand": "Et", "count": 1, "distances_Å": {"Ru–C": 2.148}, "bond_order": 0.69, "relaxed_force_constant_N_per_m": 185, "ligand's_intrinsic_charge_e": -0.21}, {"ligand": "CO", "count": 2, "distances_Å": {"Ru–C": 1.852}, "bond_order": 1.09, "relaxed_force_constant_N_per_m": 350, "ligand's_intrinsic_charge_e": -0.07}], "angles_degrees": {"C–Ru–C": [86, 87, 90], "C–Ru–EtCp": [120, 129, 131]}, "centre's_charge_e": {"intrinsic": 0.64, "Bader": 0.77}, "dipole_moment_D": 3.51, "highest_filled_level_eV": -6.47, "orbital_gap_eV": 5.83, "zero_point_energy_kJ_per_mol": 589.0, "entropy_at_298_K_J_per_mol_K": 516, "strongest_harmonic_infrared_bands_[cm⁻¹,km/mol]": [[550, 49], [600, 51], [2058, 934], [2112, 791], [3018, 53]], "atoms_Å": "Ru 0.000 0.000 0.000; C 1.555 0.717 1.482; C 0.711 -0.193 2.163; C 1.106 -1.455 2.861; C 2.235 -2.221 2.194; C -0.605 0.378 2.160; C -0.556 1.614 1.483; C 0.786 1.830 1.050; H 2.607 0.575 1.293; H 0.225 -2.095 2.948; H 1.394 -1.198 3.887; H 1.956 -2.520 1.183; H 3.144 -1.620 2.126; H 2.478 -3.120 2.761; H -1.479 -0.068 2.609; H -1.389 2.278 1.314; H 1.155 2.694 0.521; C 2.294 0.793 -1.910; C 1.594 -0.439 -1.370; H 1.614 1.432 -2.477; H 2.726 1.406 -1.116; H 3.114 0.515 -2.583; H 2.299 -1.066 -0.818; H 1.227 -1.044 -2.201; C -0.945 0.583 -1.482; O -1.527 0.952 -2.396; C -0.587 -1.730 -0.300; O -0.943 -2.807 -0.458"}}, {"species": "NH3", "name": "ammonia", "formula": "H3N", "smiles": "N", "spin": "singlet"}, {"species": "Ru(EtCp)(NH2)(CO)2", "name": "amidodicarbonyl(ethylcyclopentadienyl)ruthenium", "formula": "C9H11NO2Ru", "spin": "singlet", "spins_tried": ["singlet", "triplet", "quintet"], "starts_relaxed": {"by the learned potential": 54, "by DFT, until clearly higher": 9}, "in_PBE0-D3(BJ)": {"bonds_to_the_centre": [{"ligand": "EtCp", "count": 1, "binds": "by 5 of its 5 possible donor atoms", "distances_Å": {"Ru–C": [2.227, 2.23, 2.267, 2.28, 2.342]}, "sum_of_those_bonds'_orders": 1.17, "ligand's_intrinsic_charge_e": -0.24}, {"ligand": "NH2", "count": 1, "distances_Å": {"Ru–N": 2.082}, "bond_order": 0.66, "relaxed_force_constant_N_per_m": 201, "ligand's_intrinsic_charge_e": -0.36}, {"ligand": "CO", "count": 2, "distances_Å": {"Ru–C": 1.851}, "bond_order": 1.1, "relaxed_force_constant_N_per_m": 333, "ligand's_intrinsic_charge_e": -0.06}], "angles_degrees": {"C–Ru–C": [90], "C–Ru–EtCp": [128], "C–Ru–N": [92, 93], "EtCp–Ru–N": [116]}, "centre's_charge_e": {"intrinsic": 0.73, "Bader": 0.91}, "dipole_moment_D": 2.7, "highest_filled_level_eV": -6.13, "orbital_gap_eV": 5.37, "zero_point_energy_kJ_per_mol": 484.7, "entropy_at_298_K_J_per_mol_K": 494, "strongest_harmonic_infrared_bands_[cm⁻¹,km/mol]": [[550, 36], [629, 34], [841, 68], [2067, 949], [2121, 856]], "atoms_Å": "Ru 0.000 0.000 0.000; C 0.700 1.020 -1.915; C 0.443 2.070 -1.002; C 1.428 3.030 -0.439; C 2.789 2.993 -1.107; C -0.923 1.975 -0.621; C -1.523 0.902 -1.352; C -0.521 0.305 -2.147; H 1.645 0.820 -2.393; H 1.540 2.763 0.621; H 1.000 4.035 -0.486; H 2.726 3.203 -2.178; H 3.258 2.016 -0.978; H 3.452 3.734 -0.660; H -1.431 2.641 0.059; H -2.560 0.607 -1.311; H -0.655 -0.520 -2.828; N 1.313 0.635 1.486; H 2.120 0.024 1.547; H 0.889 0.567 2.405; C -1.178 -0.691 1.249; O -1.928 -1.114 2.002; C 0.815 -1.660 -0.134; O 1.307 -2.686 -0.248"}}, {"species": "C2H6", "name": "ethane", "formula": "C2H6", "smiles": "CC", "spin": "singlet"}], "run_times": ["search over shapes, conformers and spins, with the learned potential OrbMol-v2, 4 runs (4 to 28 atoms): 11 to 501 s each on 4 vCPUs (AMD EPYC, Intel Xeon).", "PBE0-D3(BJ) relaxations and vibrations, in the DFT code, 2 runs (24 to 28 atoms): 965 to 979 s each on 16 vCPUs (AMD EPYC).", "single points in four functionals, with PBE0's charges and bond orders, in the DFT code, 3 runs (24 to 32 atoms): 154 to 427 s each on 16 vCPUs (AMD EPYC).", "PBE0-D3(BJ) relaxations and vibrations, in the DFT code, 2 runs (4 to 8 atoms): 7 to 12 s each on 4 vCPUs (AMD EPYC).", "single points in four functionals, with PBE0's charges and bond orders, in the DFT code, 2 runs (4 to 8 atoms): 15 to 19 s each on 4 vCPUs (AMD EPYC).", "PBE0 single points without and with spin–orbit coupling, in the DFT code, 2 runs (24 to 28 atoms): 24 to 41 s each on 8 vCPUs (AMD EPYC).", "CCSD(T) in a triple-zeta basis, and MP2 in a quadruple-zeta one, in the DFT code, 3 runs (24 to 32 atoms): 46 to 148 s each on one H200.", "PBE0 single points without and with spin–orbit coupling, in the DFT code, 2 runs (4 to 8 atoms): 3 to 5 s each on 4 vCPUs (AMD EPYC).", "CCSD(T) in a triple-zeta basis, and MP2 in a quadruple-zeta one, in the DFT code, 2 runs (4 to 8 atoms): 3 to 8 s each on 4 vCPUs (AMD EPYC).", "search for the saddle point, with the learned potential OrbMol-v2 (32 atoms): 1,041 s on 4 vCPUs (AMD EPYC).", "PBE0-D3(BJ) saddle search and vibrations, in the DFT code (32 atoms): 287 s on 16 vCPUs (AMD EPYC).", "PBE0 single points without and with spin–orbit coupling, in the DFT code (32 atoms): 35 s on 16 vCPUs (AMD EPYC)."]}